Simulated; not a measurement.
{"formula": "Sr2Ti3O8", "space_group": "C2/m", "property": "point defect", "of": {"defect": "La on Sr's site"}, "method": {"name": "r²SCAN supercell at one k-point, searched from several starting structures in PBEsol, corrected for its size, and set against HSE06's band edges", "program": "VASP 6.6.1, with our DFT code for the band edges and the permittivity, and pydefect 0.10.1 for the correction", "known_error": "Twenty donors' levels were 0.15 eV from measured ones on average, but the seven deeper than 0.1 eV were 0.4 off and the worst 1.4; formation energies were 0.5 eV off for Schottky and Frenkel pairs, nearly all in halides, and a like calculation of neutral oxygen vacancies was 0.8 eV off."}, "notes": ["Charges from +1 to −1 were calculated, in a supercell of 65 atoms whose images lie 9.5 Å apart. There, at one mean-value k-point, away from Γ, VASP relaxed eight defect structures with PBEsol, and then, with r²SCAN, the best at each charge that the defect held. A relaxation stops, often at its first step in the second functional, once it is predicted to gain under 4 meV more in the first or 8 meV in the second, and that gain is counted. One that runs out of steps may have up to 50 meV left. The size correction (after Kumagai and Oba) uses a static permittivity of 11 to 181 by axis.", "Only the nearest neighbours are listed, so longer bonds may be left out. In such a compound of Ti, HSE06's gap may be too wide as well as too narrow, and the levels' depths err with it. The edges' error also passes into the formation energies of charged states, and of those with a shallow or localised carrier.", "The remaining notes are on the crystal's structure and ground state.", "In a wide-gap oxide of Ti, V, Nb, Ta, Mo or W, the gap in r²SCAN is typically 0 to 15% below the measured edge of absorption, by our tests."], "caution": "Some of these results are doubtful; see the notes after them.", "structure": {"cell": {"a": 11.724, "b": 6.137, "c": 5.12, "beta": 110.07}, "sites": [["Sr", "4i", 0.2758, 0, 0.832], ["Ti", "2a", 0, 0, 0], ["Ti", "4h", 0, 0.2652, 0.5], ["O", "4i", 0.0947, 0, 0.3994], ["O", "4i", 0.3988, 0, 0.5316], ["O", "8j", 0.0961, 0.2176, 0.8861]], "relaxed_in": "r²SCAN", "starting_structure": "a calculated one, made by putting other elements into a structure from the Materials Project or the Crystallography Open Database and relaxing it with the learned potential PET-OMat"}, "values": {"host_band_gap_eV": 4.49, "stable_charges": [1], "further_charges_may_be_stable": true, "transition_levels": [], "formation_energy_with_fermi_level_at_valence_band_top_eV": {"+1": -3.69}, "formation_energy_with_fermi_level_in_mid_gap_eV": -1.45, "growth_for_these_energies": {"favours_the_defect": "most", "chemical_potentials_from_elements_at_0_K_eV": {"La": -4.4, "Sr": -3.33}, "in_equilibrium_with": ["the phases into which the crystal would decompose, in its place", "solid TiO₂ from the Materials Project", "solid Sr₉LaTi₁₀O₃₀ from the Materials Project"]}}, "ground_state": {"method": "r²SCAN", "program": "our DFT code", "energy_above_hull_meV_per_atom": 46, "magnetic_order": "none"}, "notes_on_the_results": {"notes": ["Aligned by the mean electrostatic potential, HSE06's valence-band top lies 0.70 eV below r²SCAN's, and its conduction-band bottom 0.58 eV above r²SCAN's, whose gap is 3.22 eV with the supercell's settings. Unless it is said below, a deep level stays put while those edges move, so its depth changes by that edge's shift.", "It isn't known whether the defect can turn negative.", "At a charge of +1, it has 6 O at 2.36 to 2.51 Å, where Sr had 6 O at 2.42 to 2.59 Å. At a charge of 0 the defect has the localised electron. 71% of its orbital is on one Ti, with 13% on another Ti nearby. The first Ti's 6 bonds to O, of 1.89 to 2.17 Å, lengthen by between 0.00 and 0.13 Å.", "These energies put the crystal 46 meV per atom above its competing phases of other formulas, so it is taken as level with them, which narrows the chemical potentials' range or fixes them.", "The following capture's numbers are only for information, and aren't settled, since the energy of one of its two charges isn't. At a charge of 0 the defect can capture a hole from the valence-band top, which frees 3.82 eV. The atoms then move, by 1.4 amu^½ Å in mass-weighted distance, and give 0.96 eV to phonons, so the emission peaks at 2.86 eV. Of that relaxation, 0.40 eV is the correction for the cell's size, mostly for the ions' polarisation beyond it. The motion and its forces are only those within the cell. By the forces that set off that motion, the phonons' mean energy is 70 meV, and so the Huang–Rhys factor is 14. That makes the band 0.61 eV wide at half its height in the cold, and 0.65 eV at 300 K. The two states' parabolas cross 2.1 eV up, which is the classical barrier to capture without light. Any error in HSE06's gap passes into these energies.", "Where La has a partly filled d or f shell, its levels are less sure, since r²SCAN misplaces such a shell. At a charge of −1 the extra electrons spread widely from each of the search's usual starting structures that settled in PBEsol, whose conduction band lies too low. A DX centre isn't ruled out.", "An electron traps itself beside it by 0.67 eV, and in the perfect crystal by 0.63 eV, so the defect hardly binds it, and the energy and levels at a charge of 0 aren't counted.", "These numbers aren't settled, and are only for information. With the Fermi level at the valence-band top, the formation energy came out at 0.12 eV at a charge of 0. A localised carrier's energy is from an orbital of the distorted cell without it, and moves with its band edge from r²SCAN to HSE06. Counted from the valence-band top, the runs put the level (+1/0) at 3.82 eV.", "O₂ is taken as no richer than at 1000 K and 1 bar, and all else is at 0 K. With the Fermi level less than 3.69 eV above the valence-band top its energy is below zero, so it would form until it had pushed the Fermi level back."]}, "run_times": {"this_property": ["Our DFT code, r²SCAN single point (13 atoms, 60 k-points): 4 s on 4 vCPUs (AMD EPYC).", "Our DFT code, HSE06 single point with band energies (13 atoms, 30 k-points, bands at 10 k-points): 75 s on 16 vCPUs (AMD EPYC).", "Our DFT code, r²SCAN single point with band energies (13 atoms, 135 k-points, bands at 4 k-points): 9 s on 4 vCPUs (AMD EPYC).", "Our DFT code, r²SCAN DFPT Γ-point phonons, permittivity and Born charges with their ground state (13 atoms, 60 k-points, further k-points of its own for the field's response): 26 s on 16 vCPUs (AMD EPYC).", "Our DFT code, r²SCAN DFPT Γ-point phonons with their ground state (13 atoms, 216 k-points): 36 s on 16 vCPUs (AMD EPYC).", "pydefect, finite-size charge corrections, 15 runs: 2 to 5 s each on 4 vCPUs (AMD EPYC), summing to 44 s.", "Its runs, timed or not, include those on the perfect crystal, and any on an element, but not those behind its hull of competing phases."]}}